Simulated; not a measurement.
{"formula": "Rb5RuO4", "space_group": "P4/nmm", "property": "relaxed structure and formation energy", "method": {"name": "r²SCAN+rVV10", "program": "dft", "known_error": "On layered crystals in our tests, it missed measured formation enthalpies by 0.08 eV per atom and volumes by 1.9% on average. Its competing phases and elements may have used any of our builds. Put on one zero, their energies agreed within 0.13 meV per atom in nine of ten, but about one magnetic run in fifty ended in another state."}, "notes": ["A learned potential took the relaxation's first steps, and DFT finished it. No distortion of lower symmetry was looked for, except any that an order of spins or orbitals brings, so the crystal may be unstable against one.", "The hull is built from a list of measured and predicted phases of these elements, in the same method. Most of those were relaxed by a learned potential and then loosely by DFT, which in a few left the potential's cell as it was.", "In our tests the cohesive energies of 22 transition metals missed by 0.4 eV per atom on average, and a compound carries its elements' errors in proportion.", "The states at the Fermi level are averaged over about 0.1 eV.", "A label such as Rb1 counts that element's sites, in the structure's order.", "The formation energy is relative to bcc Rb, hcp Ru and O₂ molecules.", "Our list of phases has no other structure of this formula, so none was compared.", "Without a U, r²SCAN+rVV10 can turn an insulating oxide or halide with moments into a metal.", "The calculation leaves out spin–orbit coupling, which is strong on Ru, and can change or remove the moments, and with them the order and any gap.", "r²SCAN+rVV10 can give a metal moments that are too large, or that the real one lacks, and can choose the wrong order."], "caution": "Some of these results are doubtful; see the notes after them.", "values": {"formation_energy_eV_per_atom": -1.23, "energy_above_hull_meV_per_atom": 54, "cohesive_energy_eV_per_atom": 3.45, "band_gap_eV": 0.0, "states_at_fermi_level_per_eV_per_atom": 0.57, "unenhanced_sommerfeld_coefficient_mJ_per_K2_per_mol_of_atoms": 1.34, "density_g_per_cm3": 2.91, "volume_Å3_per_atom": 33.81, "magnetic_order": "antiferromagnetic", "kind_of_order_is_decided_in_this_method": false, "net_moment_μB_per_formula_unit": 0.0, "dimensions_of_bonding": 2, "is_polar": false, "nearest_neighbours_Å": {"Ru–O": 1.9, "Rb–O": 2.72}, "neighbours": {"Rb1": "4 O at 2.72 Å [RbO₄, all to one side, with angles of 85 and 144°]", "Rb2": "4 O (2 at 2.77 and 2 at 2.87 Å) [RbO₄, all to one side, with angles of 57, 79, 82 and 107°]", "Ru": "4 O at 1.90 Å [RuO₄ square]", "O": "1 Ru at 1.90 Å and 5 Rb (1 at 2.72, 2 at 2.77 and 2 at 2.87 Å)"}, "shortest_distances_of_other_pairs_Å": {"Rb–Rb": 3.36, "Rb–Ru": 3.59}, "lowest_mixture_of_other_formulas": [{"formula": "Rb4RuO4", "space_group": "I4/m", "share_of_atoms": 0.675, "formation_energy_eV_per_atom": -1.404, "structure_is_from": "Alexandria"}, {"formula": "Rb2O", "space_group": "Fm-3m", "share_of_atoms": 0.3, "formation_energy_eV_per_atom": -1.123, "structure_is_from": "the Materials Project"}, {"formula": "Ru", "share_of_atoms": 0.025}], "energy_above_that_mixture_meV_per_atom": 54}, "structure": {"origin_choice": 2, "cell": {"a": 8.961, "c": 8.421}, "sites": [["Rb", "2c", 0.25, 0.25, 0.1125], ["Rb", "8j", 0.0189, 0.0189, 0.8022], ["Ru", "2a", 0.75, 0.25, 0], ["O", "8i", 0.25, 0.5383, 0.0127]], "relaxed_in": "r²SCAN+rVV10", "before_relaxation": {"source": "a calculated one from the Alexandria database", "space_group": "P4/nmm", "origin_choice": 2, "cell": {"a": 9.149, "c": 8.185}, "sites": [["Rb", "2c", 0.25, 0.25, 0.1069], ["Rb", "8j", 0.0186, 0.0186, 0.7959], ["Ru", "2a", 0.75, 0.25, 0], ["O", "8i", 0.25, 0.5383, 0.0128]]}}, "notes_on_the_results": {"notes": ["The strongest bonds, judged by their lengths, form layers, and the shortest contact between those is Rb–Rb at 5.11 Å.", "The relaxed crystal is itself among the listed phases, one from Alexandria.", "The magnetic order is undecided, since the lowest states are too close to rank with confidence."]}, "run_times": {"relaxation_and_ground_state": ["The learned potential PET-MAD, first guess at the structure, which DFT may not use (20 atoms): 16 s on 4 vCPUs (AMD EPYC).", "r²SCAN+rVV10 single point, 17 runs (spin-polarised): from 11 s (20 atoms, 48 k-points, light settings) to 69 s (40 atoms, 32 k-points, light settings) on 16 vCPUs, summing to 8.9 min.", "r²SCAN+rVV10 single point (20 atoms, 54 k-points, light settings): 23 s on 4 vCPUs (Intel Xeon).", "r²SCAN+rVV10 relaxation, 8 runs (spin-polarised): from 63 s (20 atoms, 128 k-points, 4 steps) to 4.1 min (40 atoms, 64 k-points, 2 steps) on 16 vCPUs (Intel Xeon), summing to 16 min.", "r²SCAN+rVV10 single point with band energies (40 atoms, 64 k-points, bands at 43 k-points, spin-polarised): 3.0 min on 16 vCPUs (Intel Xeon).", "Together these used 7.4 vCPU-hours."]}}